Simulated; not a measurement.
{"formula": "Li2BaSiO4", "space_group": "P6_3cm", "property": "Pockels effect", "method": {"name": "r²SCAN perturbation theory for χ⁽²⁾, the Raman tensors, the Born charges and the vibrations at Γ, in a clamped cell at 0 K and at low optical frequency", "program": "The DFT code, with our own scripts for combining those by Veithen, Gonze and Ghosez's formula", "known_error": "In our tests on ten bulk crystals with gaps over 1.5 eV in r²SCAN, a main entry was typically 16% from the measured one and 0.6 to 1.3 times it, but three or four times off against films of AlN and GaN, and other entries were rougher."}, "notes": ["r is in Voigt's notation, with x along a and z along c. Symmetry gives the entries that aren't listed, and all change sign in the inverted crystal.", "Each largest value is over all polarisations of the light and directions of the field. The field's sense, which isn't given, is the one that makes r positive, and its parts' signs follow that.", "A field E changes the refractive index n by −n³rE/2.", "The remaining notes are on the crystal's structure and ground state.", "The gap in r²SCAN is typically 20 to 30% too narrow, by our tests."], "values": {"largest_r_pm_per_V": 1.3, "largest_n3r_pm_per_V": 6.49, "largest_n3r_over_the_permittivity_along_the_field_pm_per_V": 0.65, "of_the_largest_r": {"light_polarised": "along c", "field": "along c", "electrons_part_pm_per_V": 0.96, "ions_part_pm_per_V": 0.34, "clamped_permittivity_along_the_field": 10.1, "vibrations_that_give_most": [{"frequency_cm-1": 561, "part_pm_per_V": 0.27, "kinetic_energy": "58% on Li and 33% on O"}, {"frequency_cm-1": 222, "part_pm_per_V": -0.22, "kinetic_energy": "63% on O and 31% on Si"}, {"frequency_cm-1": 53, "part_pm_per_V": 0.13, "kinetic_energy": "96% on Ba"}]}, "r_pm_per_V": {"r33": 1.3, "r51": -0.97, "r13": -0.93}, "electrons_parts_pm_per_V": {"r33": 0.96, "r51": -0.25, "r13": -0.25}, "ions_parts_pm_per_V": {"r33": 0.34, "r51": -0.73, "r13": -0.68}, "refractive_indices_for_light_polarised": {"across c": 1.706, "along c": 1.71}}, "structure": {"cell": {"a": 8.101, "c": 10.581}, "sites": [["Li", "6c", 0.2262, 0, 0], ["Li", "6c", 0.2671, 0, 0.3615], ["Ba", "6c", 0.4265, 0, 0.6486], ["Si", "2a", 0, 0, 0.2327], ["Si", "4b", "1/3", "2/3", 0.4022], ["O", "2a", 0, 0, 0.391], ["O", "4b", "1/3", "2/3", 0.2481], ["O", "6c", 0.1926, 0, 0.1859], ["O", "12d", 0.2241, 0.4462, 0.9529]], "relaxed_in": "r²SCAN", "starting_structure": "a measured one from the Crystallography Open Database"}, "ground_state": {"method": "r²SCAN", "program": "dft", "energy_above_hull_meV_per_atom": 0, "magnetic_order": "none"}, "notes_on_the_results": {"notes": ["The electrons' response keeps r²SCAN's own gap, which is about 5.3 eV on its k-mesh, though a mesh can miss the band edges. The cell is clamped, as above its acoustic resonances, so the part that a piezoelectric strain adds is left out.", "The product n³r is largest for about the same light and field as r.", "The ratio of n³r to the clamped permittivity along the field is largest for about the same light and field as r."]}, "run_times": {"this_property": ["r²SCAN DFPT Raman tensors and χ⁽²⁾ with their ground state (48 atoms, 2×2×2 k-mesh, 18-point k-mesh for the density and further k-points of its own for the field's response): 2.1 min on 16 vCPUs (AMD EPYC).", "r²SCAN DFPT Γ-point phonons, permittivity and Born charges with their ground state (48 atoms, 3×3×3 k-mesh, further k-points of its own for the field's response): 2.6 min on 16 vCPUs (Intel Xeon).", "Together these used 75 vCPU-minutes."]}}